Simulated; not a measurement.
{"formula": "YAsO4", "space_group": "I4_1/a", "property": "refractive index and optical absorption", "method": {"name": "r²SCAN by independent particles, moved to HSE06's gap, without excitons, local fields, phonons or spin–orbit coupling", "program": "dft", "known_error": "In our tests on 54 crystals with direct gaps over 1.2 eV, it missed the refractive index measured below the gap by 3% on average, while Abbe numbers were about a quarter too high, and absorption near the edge was often only half the measured."}, "notes": ["The onsets share the error of HSE06's gap. In our tests on 19 crystals other than halides to which it gave over 6 eV, HSE06 missed the measured gap, mostly an edge of absorption, by 0.65 eV on average, and was usually too narrow.", "The remaining notes are on the crystal's structure and ground state.", "The gap in r²SCAN is typically 20 to 30% too narrow, by our tests."], "caution": "The crystal's structure or ground state is in some doubt; see the notes after the results.", "values": {"refractive_index_at_long_wavelengths": 1.87, "electronic_permittivity": 3.49, "refractive_index_at_589_nm": 1.89, "refractive_index_at_589_nm_by_polarisation": {"across c": 1.9, "along c": 1.87}, "birefringence_at_long_wavelengths": 0.033, "birefringence_at_589_nm": 0.035, "abbe_number": 56, "onset_of_direct_absorption_at_1_per_μm_eV": 6.17, "onset_above_band_gap_eV": 0.03, "onset_of_direct_absorption_at_10_per_μm_eV": 6.6, "direct_absorption_at_589_nm_per_μm": 0, "efficiency_of_an_ideal_solar_cell_0.5_μm_thick_by_direct_absorption_percent": 0.0}, "structure": {"origin_choice": 2, "cell": {"a": 4.996, "c": 11.217}, "sites": [["Y", "4a", 0, 0.25, 0.125], ["As", "4b", 0, 0.25, 0.625], ["O", "16f", 0.1463, 0.0006, 0.2962]], "relaxed_in": "r²SCAN", "starting_structure": "a calculated one from the Open Quantum Materials Database"}, "ground_state": {"method": "r²SCAN", "program": "dft", "energy_above_hull_meV_per_atom": 7, "magnetic_order": "none"}, "notes_on_the_results": {"notes": ["Every transition is moved up by 1.22 eV, which makes the least direct gap 6.14 eV, as in HSE06. That is also its band gap.", "The transition across r²SCAN's least direct gap, at Γ, is allowed: its Kane energy 2|p|²/m is 2.92 eV, as a mean over polarisations (4.4 across c and 0.00 along c). That is summed over the 2 transitions within about 0.03 eV of the lowest.", "Some polarisation reaches 1 per μm at 6.15 eV, and at 6.42 eV all of them do, a spread of 0.27 eV. By axis, it is first reached at 6.15 eV across c and 6.42 eV along c.", "Up to 13 eV, the mean ε₂, smoothed by 0.1 eV, has peaks of 4.6 at 9.3 eV, 5.0 at 10.0 eV and 5.7 at 10.8 eV.", "The remaining notes are on the crystal's structure and ground state.", "The crystal lies 7 meV per atom above another structure of this formula, one from the Materials Project in space group I4_1/amd."]}, "run_times": {"this_property": ["HSE06 single point with band energies (12 atoms, 32 k-points, bands at 4 k-points): 11 s on 16 vCPUs (AMD EPYC).", "r²SCAN single point with independent-particle optics (12 atoms, 128 k-points, 93 bands, k·p interpolation between the k-points): 24 s on 4 vCPUs (AMD EPYC).", "r²SCAN single point with independent-particle optics (12 atoms, 128 k-points, 1 k-point for the optics, 32 empty bands): 9 s on 4 vCPUs (AMD EPYC).", "Together these used 5.1 vCPU-minutes."]}}